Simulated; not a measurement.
{"material": "amorphous Ge₁₄Te₈₆", "family": "selector and phase-change alloys", "design": {"base": "Te", "second": "Ge", "second_percent": 14, "third": null, "third_percent": 0, "fourth": null, "fourth_percent": 0}, "nominal_atomic_percent": {"Ge": 14.0, "Te": 86.0}, "method": "A learned potential (a NEP) cooled 6 melts of about 100 atoms (starting temperature 1200 K) at 0.7 K/ps, under 0.3 GPa, and another, PET-MAD, annealed them. r²SCAN+rVV10 then relaxed each glass's atoms and volume at 0 K. The melts were cooled under a load, which was chosen to bring six trial glasses near their measured densities. So fast a quench leaves more disorder than a real glass has, and the composition may really crystallise or unmix. The cells were relaxed in r²SCAN+rVV10 at one k-point, without spin, first by VASP and then more tightly by our DFT code, which moved a cell's atoms by up to 1.21 Å. The density, the neighbours, the spectrum and HSE06's levels are our DFT code's, of the cells as it left them. The moduli, the formation energy and any dielectric constant are VASP's, of the cells as VASP had left them. A cell counts as relaxed if no force is over 0.15 eV/Å. A learned potential proposes how the ions follow a strain or a field, and directions in which it slides are pinned. That can leave one cell's modulus a fifth too high. The moduli are Voigt's averages, an upper bound. Neighbours are counted within 0.4 Å of the sum of their covalent radii but not across four-membered rings, and their means are over the atoms. The mean bond length averages each kind of bond's median. The formation energy is from the elements' crystals and molecules, whose runs had their own cutoff and k-meshes, with no correction. The electrons' responses are plain r²SCAN's. The spectrum is our DFT code's, of independent electrons on a 2×2×2 mesh, with the empty bands raised by HSE06's shift. Tauc's line is fitted where α is 100,000 to 400,000 per cm. The index is at 1550 nm, from that spectrum alone. The index leaves out the defects' absorption, below the Tauc gap or under 0.25 eV in r²SCAN. A nearly gapless cell's index can be a fifth from the others'. The gap between a cell's HSE06 levels is left out where its gap at Γ in r²SCAN+rVV10 is under 0.25 eV, as such a cell may have a lower state with spin.", "check_against_measurements": {"summary": "Against measurements on chalcogenide films and glasses, this method's mean error, and its root-mean-square error in a change, were: density 3% low and 4% (32 cases, and 1 with no value); Young's modulus 14% low and 20% (32 cases); index 7% high and 11% (18 cases); dielectric constant κ 4% high and 24% (8 cases, and 2 with no value); Tauc gap 22% low and 29% (27 cases). Over amorphous materials of all sorts, they were 1% high and 2% for 50 bond lengths, and 1% high and 13% for 53 coordination numbers. Between like materials the Tauc gap did no better than predicting no change. There were too few cases to judge dielectric constant κ. No formation energy or thermal conductivity was compared. The check didn't have our DFT code's relaxation, spectra and levels, so the errors with those are untested.", "properties": {"density": {"bar": "met", "least_change_taken_as_resolved": "10%"}, "Young's modulus": {"bar": "missed, with an error in a change of 20%, against a bar of 13% and 44% for predicting no change", "least_change_taken_as_resolved": "22%"}, "refractive index": {"bar": "missed, with an error in a change of 11%, against a bar of 3.5% and 22% for predicting no change", "least_change_taken_as_resolved": "13%"}, "mean bond length": {"bar": "missed, with an error in a change of 2.7% among films, against a bar of 2% and 22% for predicting no change", "least_change_taken_as_resolved": "4%"}, "mean coordination number": {"bar": "missed, with an error in a change of 13% (15% among films), against a bar of 10% and 69% for predicting no change", "least_change_taken_as_resolved": "17%"}}, "failed": {"Tauc gap, between like materials": "an error in a change of 29%, against a bar of 9% and 24% for predicting no change"}}, "density_g_per_cm3": {"mean": 5.53, "standard_error": 0.026, "cells": 6}, "youngs_modulus_gpa": null, "refractive_index": null, "tauc_gap_ev": {"mean": 0.647, "standard_error": 0.054, "cells": 6}, "mean_coordination": {"mean": 2.447, "standard_error": 0.02, "cells": 6}, "mean_bond_length_angstrom": {"mean": 2.75, "standard_error": 0.006, "cells": 6}, "formation_energy_ev_per_atom": {"mean": 0.093, "standard_error": 0.003, "cells": 6}, "reuss_lower_bound_on_youngs_modulus_gpa": null, "neighbours": {"Ge": {"Ge": {"number": 0.095, "median_distance_angstrom": 2.524}, "Te": {"number": 3.69, "median_distance_angstrom": 2.639}}, "Te": {"Ge": {"number": 0.601, "median_distance_angstrom": 2.639}, "Te": {"number": 1.628, "median_distance_angstrom": 2.834}}}, "spectrum": {"note": "Near and below the gap it includes the defect states that so fast a quench leaves. There one cell's transition can dominate, and so coarse a mesh can exaggerate it. Points that those lowest transitions dominate are left out.", "photon_energy_ev": [0.1, 1.1, 1.6, 2.1, 2.6, 3.1, 3.6], "epsilon_2": [0.0, 7.999, 15.475, 18.642, 18.531, 15.443, 11.574]}, "each_cells_hse06_gap_between_levels_at_gamma_ev": null, "hse06_shift_of_the_spectrum_ev": 0.3, "each_cells_refractive_index": null, "notes_on_the_results": {"why_null": "Values of each_cells_hse06_gap_between_levels_at_gamma_ev, youngs_modulus_gpa, reuss_lower_bound_on_youngs_modulus_gpa, refractive_index and each_cells_refractive_index that aren't known to be sound are left out.", "remarks": ["Cell 1 gave no response to a field. As VASP had left it, its gap in r²SCAN is under 0.25 eV, which is too narrow for a finite field.", "Cell 2 gave no response to a field. The electrons didn't reach self-consistency.", "Cell 3 gave no response to a field. The electrons didn't reach self-consistency.", "Cell 4 gave no response to a field. As VASP had left it, its gap in r²SCAN is under 0.25 eV, which is too narrow for a finite field.", "HSE06's highest filled and lowest empty levels at Γ may be a defect's.", "HSE06's shift is how much further apart it puts the six levels on each side of the gap, on average, than r²SCAN does.", "Tauc's line is fitted to the cells' mean r²SCAN spectrum of independent electrons, raised by HSE06's shift, where α is 100,000 to 400,000 cm⁻¹.", "The cells that have a spectrum have a mean density of 5.530 g/cm³."]}, "run_times": ["melt and quench on a learned NEP in LAMMPS, and an anneal on PET-MAD-S 1.6, 6 runs (100 atoms): 632 to 961 s each on 4 vCPUs (AMD EPYC, Intel Xeon).", "r²SCAN+rVV10 relaxation in our DFT code, 6 runs (100 atoms): 85 to 532 s each on 8 vCPUs (AMD EPYC, Intel Xeon).", "r²SCAN optical spectrum and HSE06 levels in our DFT code, 6 runs (100 atoms): 245 to 611 s each on 16 vCPUs (Intel Xeon)."]}